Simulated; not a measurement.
{"formula": "YNi4Al8", "space_group": "I4/mmm", "property": "electric field gradients and quadrupole couplings", "method": {"name": "r²SCAN", "program": "our DFT code", "known_error": "In our tests on 74 crystals, 83 quadrupole couplings of various elements lay typically 10% from the measured ones, and within 25% four times in five, though small ones can be far off."}, "notes": ["The gradients are for atoms at rest. Vzz is the tensor's principal value of largest size. A coupling is the size of eQVzz/h, for the isotope's tabulated quadrupole moment Q (Stone, IAEA, INDC(NDS)-0833, 2021). A site's number counts its element's sites in the structure's order.", "The gradient at Ni is less sure than the known error says. In our repeats of gradients over 0.3 × 10²¹ V/m² that passed our other checks, our DFT code's and VASP's sizes differed by over a quarter at 17 of 48 sites of Ni and 12 of 44 of Ir, against 4% of all others."], "caution": "Some of these results are doubtful; see the notes after them.", "structure": {"cell": {"a": 8.539, "c": 5.051}, "sites": [["Y", "2a", 0, 0, 0], ["Ni", "8f", 0.25, 0.25, 0.25], ["Al", "8i", 0.3442, 0, 0], ["Al", "8j", 0.2774, 0.5, 0]], "relaxed_in": "r²SCAN", "starting_structure": "a calculated one from the Alexandria database"}, "values": {"sites": {"Y": {"Vzz_1e21_V_per_m2": 1.73, "asymmetry": 0.0}, "Ni": {"Vzz_1e21_V_per_m2": -3.03, "asymmetry": 0.33, "isotope": "61Ni", "quadrupole_coupling_size_MHz": 11.9, "highest_NQR_line_MHz": 6.04}, "Al1": {"Vzz_1e21_V_per_m2": 1.95, "asymmetry": 0.02, "Vzz_axis": "along c", "isotope": "27Al", "quadrupole_coupling_size_MHz": 6.91, "highest_NQR_line_MHz": 2.07}, "Al2": {"Vzz_1e21_V_per_m2": 2.19, "asymmetry": 0.59, "Vzz_axis": "at right angles to c", "isotope": "27Al", "quadrupole_coupling_size_MHz": 7.77, "highest_NQR_line_MHz": 2.2}}}, "ground_state": {"method": "r²SCAN", "program": "our DFT code", "energy_above_hull_meV_per_atom": 6, "magnetic_order": "none"}, "notes_on_the_results": {"notes": ["By Löwdin's projections, Al1's p orbital along the axis of Vzz holds 0.68 electrons, and the two across it 0.82 each on average; Al2's p orbital along the axis of Vzz holds 0.70 electrons, and the two across it 0.85 each on average. These counts move charge from anions to cations, so they compare only between sites with like neighbours, and to about 0.03 electron. In our tests an imbalance of under 0.2 electron followed the gradient poorly.", "At Y and Ni, a coarser mesh of k-points may change the gradient by up to a quarter, or by 0.04 × 10²¹ V/m² where it is small."]}, "run_times": {"this_property": ["Our DFT code, r²SCAN single point with electric field gradients (13 atoms, 1,215 k-points): 8 s on 16 vCPUs (AMD EPYC).", "Our DFT code, r²SCAN single point with electric field gradients (13 atoms, 500 k-points): 16 s on 4 vCPUs (AMD EPYC).", "Our DFT code, r²SCAN single point (13 atoms, 500 k-points): 22 s on 4 vCPUs (AMD EPYC).", "Together these used 4.7 vCPU-minutes."]}}